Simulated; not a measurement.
{"formula": "GaCrNbO6", "space_group": "P4_2nm", "property": "surface energy and band edges", "of": {"face": "(1 1 0)", "termination": "3 O, with Ga2Cr2Nb2O6 at 1.28 Å beneath it as cut"}, "method": {"name": "r²SCAN on a slab, with HSE06 for the band edges that are marked so", "program": "dft", "known_error": "Magnets with a gap are untested, and on ten faces of other crystals ionisation energies were on average 0.8 eV too low in r²SCAN and 0.4 eV off in HSE06, and up to 1.7 and 1.1 too low."}, "notes": ["The slab was started in the crystal's magnetic order, and no other was tried at the face.", "The band edges given are the crystal's own.", "The surface stress is rough: in our test on one face of a metal, it went from 0.8 to 1.9 N/m with the mesh and the thickness.", "The moments are sizes, for each element's outermost atoms, however deep those lie. Each is within a sphere whose radius is about 0.4 of its atom's shortest bond, so a change in that bond at the face changes the value by that alone.", "The cut breaks 3.5 Cr–O (1.89 Å), 3.5 Ga–O (1.95 Å) and 3.5 Nb–O (1.98 Å) bonds per nm², for the two new faces together.", "The slab's atoms weren't shaken in DFT, so any distortion that orders the orbitals at the face may have been missed. In our tests with a U on six faces whose ions have a choice of orbitals, shaking lowered two surface energies, by 12 and 23%.", "The slab is bare and stoichiometric. A learned potential (PET-OMat) chose its cut and starting positions, from which r²SCAN relaxed it, with its middle held. A reconstruction may have been missed.", "The remaining notes are on the crystal's structure and ground state.", "r²SCAN can choose the wrong magnetic order, or give one to a crystal that really has none."], "caution": "Some of these results are doubtful; see the notes after them.", "structure": {"cell": {"a": 4.561, "c": 8.966}, "sites": [["Ga", "2a", 0, 0, 0], ["Cr", "2a", 0, 0, 0.3318], ["Nb", "2a", 0, 0, 0.6621], ["O", "4c", 0.1934, 0.1934, 0.1716], ["O", "4c", 0.1969, 0.1969, 0.4975], ["O", "4c", 0.2067, 0.2067, 0.8327]], "relaxed_in": "r²SCAN", "starting_structure": "a calculated one from the Alexandria database", "slab": {"atoms": 108, "thickness_A": 19.4, "surface_cell": {"a": 6.45, "b": 8.97, "gamma": 90.0}}}, "values": {"surface_energy_J_per_m2": 0.72, "ionisation_energy_eV": 6.37, "electron_affinity_eV": 6.15, "ionisation_energy_hse06_eV": 7.57, "electron_affinity_hse06_eV": 5.79, "work_function_eV": 6.26, "gap_at_face_eV": 0.0, "tensile_surface_stress_averaged_over_directions_N_per_m": 1.5, "outer_atoms_move_out_from_slab_middle_A": {"O": {"least": -0.06, "greatest": 0.09}}, "moment_within_spheres_of_topmost_atoms_μB": {"Cr": {"least": 0.91, "greatest": 1.6}}, "their_moment_within_spheres_in_the_crystal_μB": {"Cr": 1.72}}, "ground_state": {"method": "r²SCAN", "program": "dft", "energy_above_hull_meV_per_atom": 70, "magnetic_order": "ferromagnetic"}, "notes_on_the_results": {"notes": ["The surface energy isn't converged with thickness, or else the two slabs' spins or orbitals are in different states: a thinner slab gives 0.65 J/m².", "The slab has next to no gap. That may be because its faces have states of their own, but also because its d or f electrons have filled other orbitals than in the crystal, so all its values are doubtful.", "HSE06 was run on a mesh that is coarse for a slab with no gap, so its band edges are less sure.", "The surface stress isn't converged with thickness: a thinner slab gives 2.3 N/m.", "In r²SCAN+U (U = 1 eV on Cr) the crystal has a gap of 0.47 eV. Here it's relaxed and cut without the U, which our slabs keep only for closed shells, or for magnets with a clear gap. The slab's d or f electrons may still have settled in other orbitals than the crystal's, which isn't checked directly.", "The remaining notes are on the crystal's structure and ground state.", "Without a U, the gap in r²SCAN of a compound with moments on an open d shell can be several times too narrow."]}, "run_times": {"this_property": ["The learned potential PET-OMat, first guess at the structure, which DFT may not use (18 atoms): 11 s on 4 vCPUs (AMD EPYC).", "The learned potential PET-OMat, screening and relaxations of candidate slabs, 4 runs: from 70 s (at most 96 atoms, 1 face) to 4.5 min (at most 96 atoms, 10 faces) on 16 vCPUs, summing to 11 min.", "r²SCAN relaxation in a fixed cell, 9 runs (spin-polarised, cell with vacuum): from 62 s (54 atoms, 15 k-points, 7 steps) to 35 min (90 atoms, 40 k-points, 19 steps) on 16 vCPUs, summing to 87 min.", "r²SCAN single point, 14 runs (spin-polarised): from 40 s (72 atoms, 12 k-points, cell with vacuum) to 17 min (90 atoms, 84 k-points, cell with vacuum) on 16 vCPUs, summing to 63 min.", "r²SCAN single point, 2 runs (18 atoms, spin-polarised): 96 s (189 k-points) and 1.9 min (224 k-points) on 4 vCPUs (Intel Xeon).", "r²SCAN single point with band energies (108 atoms, 63 k-points, bands at 16 k-points, spin-polarised, cell with vacuum): 8.0 min on 16 vCPUs (AMD EPYC).", "r²SCAN single point with band energies, 2 runs (18 atoms, bands at 1 k-point, spin-polarised): 27 s (75 k-points) and 38 s (128 k-points) on 4 vCPUs (Intel Xeon).", "HSE06 single point with band energies (18 atoms, 75 k-points, bands at 1 k-point, spin-polarised): 31 s on 16 vCPUs (AMD EPYC).", "HSE06 single point, 3 runs (spin-polarised, cell with vacuum): from 5.8 min (54 atoms, 15 k-points) to 18 min (72 atoms, 12 k-points) on 16 vCPUs, summing to 32 min.", "Together these used 54 vCPU-hours.", "These runs were for 3 cuts of its faces together."]}}